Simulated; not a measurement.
{"material": "amorphous Ta₆₆Ti₂₅La₉ oxide", "family": "optical oxide films and glasses", "design": {"base": "Ta", "second": "La", "second_percent": 9, "third": "Ti", "third_percent": 25, "fourth": null, "fourth_percent": 0}, "nominal_atomic_percent": {"La": 2.74, "O": 69.56, "Ta": 20.09, "Ti": 7.61}, "method": "One cell of this glass, which learned potentials quenched from the melt and DFT then relaxed. One cell's values scatter about the glass's. Springs kept the hot anions from pairing. So fast a quench leaves more disorder than a real glass has, and the composition may really crystallise or unmix. VASP then calculated the cells in r²SCAN+rVV10 at one k-point, without spin. A cell counts as relaxed if no force is over 0.15 eV/Å. A learned potential proposes how the ions follow a strain or a field, and directions in which it slides are pinned. That can leave one cell's modulus a fifth too high. The moduli are Voigt's averages, an upper bound. Neighbours are counted within 1.32 times the cation's usual distance to its three nearest anions, and their means are over the cations. The mean bond length averages each kind of bond's median. The formation energy is from the elements' crystals and molecules, whose runs had their own cutoff and k-meshes, with no correction. The electrons' responses are plain r²SCAN's. The spectrum is of independent electrons on a finer mesh, with the empty bands raised by HSE06's shift. Tauc's line is fitted where α is 30,000 to 200,000 per cm, and no gap is given where it ends well below the cells' lowest transitions. The index is at 633 nm, from ε∞ in a finite field, with that spectrum's dispersion.", "check_against_measurements": {"summary": "Against measurements on dense films and bulk glasses of oxides and oxynitrides, this method's mean error, and its root-mean-square error in a change, were: density 1% low and 5% (45 cases); Young's modulus 18% low and 21% (29 cases); index 1% high and 3% (34 cases); dielectric constant κ 3% low and 37% (76 cases); Tauc gap 13% low and 23% (31 cases, and 1 with no value). Over amorphous materials of all sorts, they were 1% high and 2% for 50 bond lengths, and 1% high and 13% for 53 coordination numbers. No formation energy or thermal conductivity was compared.", "properties": {"density": {"bar": "met", "least_change_taken_as_resolved": "12%"}, "Young's modulus": {"bar": "missed, with an error in a change of 21% (23% among films), against a bar of 11% and 64% for predicting no change", "least_change_taken_as_resolved": "26%"}, "refractive index": {"bar": "missed, with an error in a change of 4.1% among films, against a bar of 3.5% and 19% for predicting no change", "least_change_taken_as_resolved": "7%"}, "dielectric constant κ": {"bar": "missed, with an error in a change of 37% (45% among films), against a bar of 15% and 90% for predicting no change", "least_change_taken_as_resolved": "57%"}, "Tauc gap": {"bar": "missed, with an error in a change of 23%, against a bar of 9% and 39% for predicting no change", "least_change_taken_as_resolved": "26%"}, "mean bond length": {"bar": "missed, with an error in a change of 2.7% among films, against a bar of 2% and 22% for predicting no change", "least_change_taken_as_resolved": "4%"}, "mean coordination number": {"bar": "missed, with an error in a change of 13% (15% among films), against a bar of 10% and 69% for predicting no change", "least_change_taken_as_resolved": "17%"}}}, "atoms_in_the_cell": {"La": 3, "O": 68, "Ta": 19, "Ti": 8}, "density_g_per_cm3": 6.714, "youngs_modulus_gpa": 79.321, "mean_coordination": 5.7, "mean_bond_length_angstrom": 2.011, "formation_energy_ev_per_atom": -3.168, "static_dielectric_constant": 19.885, "refractive_index": 2.148, "tauc_gap_ev": 4.515, "bulk_modulus_gpa": 47.237, "shear_modulus_gpa": 32.505, "electronic_dielectric_constant": 4.417, "hse06_gap_between_levels_at_gamma_ev": 4.448, "failures": [], "structure_from_the_learned_potential": {"cubic_cell_side_angstrom": 11.012, "positions_angstrom": {"La": [[7.072, 6.986, 0.494], [8.62, 9.628, 8.452], [3.63, 5.412, 8.941]], "O": [[6.896, 0.252, 9.166], [0.293, 8.222, 4.661], [9.438, 9.668, 5.868], [4.283, 9.49, 5.539], [7.795, 5.483, 7.75], [8.607, 10.187, 3.196], [4.578, 3.921, 4.278], [5.055, 1.084, 6.179], [9.557, 1.521, 5.49], [4.616, 0.739, 0.368], [10.173, 4.058, 3.951], [10.484, 4.909, 8.731], [3.2, 4.495, 1.892], [4.846, 4.368, 7.14], [7.094, 2.739, 5.991], [0.206, 6.003, 6.073], [9.773, 7.438, 7.916], [0.956, 7.27, 9.677], [0.369, 10.914, 4.351], [6.05, 8.655, 7.742], [5.864, 5.457, 9.81], [8.466, 6.774, 5.212], [7.645, 0.199, 6.777], [8.095, 1.769, 3.543], [10.251, 0.87, 1.733], [2.371, 5.149, 5.322], [0.04, 10.39, 7.768], [8.95, 7.826, 10.296], [1.878, 0.235, 6.31], [6.858, 3.08, 10.859], [3.32, 6.307, 0.011], [2.544, 7.451, 3.95], [7.507, 4.385, 3.955], [2.093, 9.682, 2.577], [3.641, 10.361, 8.097], [2.053, 1.076, 1.208], [6.641, 7.977, 3.052], [7.69, 2.783, 8.382], [1.7, 7.509, 1.1], [3.297, 0.742, 3.758], [3.628, 7.865, 9.024], [0.674, 6.086, 2.711], [9.612, 10.466, 10.38], [8.979, 3.566, 1.528], [7.554, 0.835, 0.929], [9.599, 4.179, 6.282], [3.645, 9.295, 0.541], [5.788, 2.676, 2.129], [5.76, 6.287, 5.033], [1.76, 8.618, 6.653], [8.492, 5.328, 10.428], [8.689, 6.252, 2.374], [7.523, 9.346, 1.035], [0.161, 2.665, 7.317], [6.643, 10.616, 4.53], [0.688, 3.683, 1.706], [5.051, 10.413, 2.7], [10.822, 5.676, 0.447], [1.707, 9.847, 9.913], [10.513, 8.959, 1.815], [5.965, 5.616, 2.244], [5.209, 2.091, 8.906], [3.648, 6.891, 6.6], [1.928, 1.666, 9.002], [1.392, 2.78, 4.864], [1.845, 4.337, 10.3], [10.818, 2.367, 10.393], [1.9, 4.307, 7.64]], "Ta": [[10.272, 6.546, 9.828], [7.202, 6.254, 3.811], [1.873, 5.458, 0.945], [8.589, 3.123, 4.945], [9.275, 6.069, 6.739], [3.425, 10.781, 1.649], [0.753, 4.078, 6.099], [1.013, 8.17, 2.777], [6.476, 1.582, 7.441], [4.311, 8.705, 7.35], [10.11, 4.906, 2.284], [7.332, 4.415, 9.338], [6.079, 1.365, 10.442], [1.861, 10.943, 8.425], [8.505, 0.05, 4.948], [9.327, 10.303, 1.141], [0.397, 9.779, 5.926], [0.679, 3.322, 9.014], [4.323, 5.197, 5.645]], "Ti": [[1.839, 7.066, 5.507], [1.754, 1.044, 4.691], [2.53, 8.229, 10.469], [6.799, 9.704, 2.722], [0.478, 1.995, 1.036], [7.594, 2.412, 1.831], [4.872, 4.166, 2.527], [4.793, 10.986, 4.768]]}}, "structure_relaxed_by_dft": {"cubic_cell_side_angstrom": 10.962, "positions_angstrom": {"La": [[6.966, 6.982, 0.458], [8.568, 9.631, 8.397], [3.627, 5.363, 8.881]], "O": [[6.79, 0.275, 9.119], [0.29, 8.171, 4.663], [9.397, 9.627, 5.881], [4.239, 9.437, 5.495], [7.729, 5.484, 7.742], [8.566, 10.123, 3.175], [4.563, 3.806, 4.241], [5.043, 1.101, 6.15], [9.526, 1.549, 5.403], [4.542, 0.707, 0.305], [10.164, 4.087, 4.004], [10.407, 4.916, 8.683], [3.171, 4.469, 1.906], [4.781, 4.261, 7.08], [7.032, 2.844, 5.987], [0.197, 5.975, 6.065], [9.73, 7.441, 7.886], [0.968, 7.261, 9.661], [0.36, 10.83, 4.332], [6.063, 8.624, 7.667], [5.84, 5.407, 9.792], [8.409, 6.667, 5.166], [7.63, 0.296, 6.746], [7.944, 1.707, 3.577], [10.186, 0.867, 1.755], [2.335, 5.112, 5.228], [0.082, 10.327, 7.776], [8.896, 7.845, 10.258], [1.882, 0.23, 6.276], [6.941, 3.076, 10.855], [3.344, 6.287, 0.012], [2.561, 7.461, 3.945], [7.452, 4.281, 3.773], [2.059, 9.656, 2.547], [3.663, 10.32, 8.045], [2.029, 1.094, 1.205], [6.562, 7.892, 3.003], [7.76, 2.775, 8.35], [1.722, 7.463, 1.121], [3.291, 0.734, 3.718], [3.653, 7.82, 8.984], [0.664, 6.077, 2.752], [9.557, 10.488, 10.316], [8.989, 3.496, 1.568], [7.515, 0.825, 0.945], [9.523, 4.145, 6.293], [3.69, 9.196, 0.602], [5.696, 2.599, 2.004], [5.734, 6.19, 4.994], [1.797, 8.568, 6.647], [8.463, 5.353, 10.412], [8.641, 6.221, 2.337], [7.463, 9.306, 1.03], [0.139, 2.633, 7.254], [6.614, 10.447, 4.571], [0.694, 3.68, 1.706], [5.059, 10.416, 2.685], [10.778, 5.677, 0.471], [1.765, 9.843, 9.929], [10.457, 8.903, 1.78], [5.919, 5.56, 2.179], [5.256, 2.259, 8.925], [3.647, 6.818, 6.563], [1.943, 1.7, 8.963], [1.39, 2.752, 4.785], [1.834, 4.331, 10.238], [10.741, 2.385, 10.338], [1.856, 4.299, 7.566]], "Ta": [[10.214, 6.561, 9.786], [7.158, 6.184, 3.746], [1.871, 5.432, 0.924], [8.531, 3.138, 4.918], [9.221, 6.036, 6.739], [3.404, 10.74, 1.654], [0.703, 4.045, 6.008], [0.986, 8.129, 2.771], [6.433, 1.661, 7.426], [4.305, 8.648, 7.307], [10.08, 4.896, 2.281], [7.332, 4.368, 9.337], [6.058, 1.376, 10.45], [1.888, 10.907, 8.412], [8.46, 0.047, 4.928], [9.267, 10.256, 1.124], [0.409, 9.715, 5.929], [0.66, 3.312, 8.939], [4.281, 5.11, 5.584]], "Ti": [[1.84, 7.023, 5.476], [1.74, 1.021, 4.645], [2.567, 8.185, 10.457], [6.758, 9.634, 2.734], [0.449, 1.993, 1.033], [7.551, 2.407, 1.864], [4.843, 4.103, 2.494], [4.783, 10.933, 4.755]]}}, "run_times": ["melt and quench on the learned potential PET-MAD-S 1.6 (with VASP's single points, to correct its pressure), 6 runs (98 to 102 atoms): 5,262 to 11,836 s each on 4 vCPUs (AMD EPYC, Intel Xeon).", "r²SCAN+rVV10 relaxation in VASP, 6 runs (98 to 102 atoms): 1,604 to 4,037 s each on 16 vCPUs (AMD EPYC, Intel Xeon).", "r²SCAN response to a field in VASP, 4 runs (98 to 102 atoms): 1,751 to 2,999 s each on 16 vCPUs (AMD EPYC, Intel Xeon).", "r²SCAN+rVV10 force constants in VASP, 4 runs (98 to 102 atoms): 738 to 979 s each on 16 vCPUs (AMD EPYC, Intel Xeon).", "r²SCAN+rVV10 elastic constants in VASP, 6 runs (98 to 102 atoms): 1,182 to 2,652 s each on 16 vCPUs (AMD EPYC, Intel Xeon).", "HSE06 levels in VASP, 4 runs (98 to 102 atoms): 205 to 735 s each on 16 vCPUs (AMD EPYC).", "r²SCAN optical spectrum in VASP, 4 runs (98 to 102 atoms): 983 to 1,185 s each on 16 vCPUs (AMD EPYC)."]}